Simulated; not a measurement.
{"formula": "KBaPS4", "space_group": "Pnma", "property": "lattice thermal conductivity", "of": {"temperature_K": 600}, "method": {"name": "the phonons' Boltzmann equation with three-phonon, four-phonon and isotope scattering, and wave-like tunnelling between branches, on forces from r²SCAN+rVV10", "program": "The DFT code, phono3py 4.13 and FourPhonon 1.3, with our own scripts for the force constants", "known_error": "In our tests near 300 K, some in PBEsol, crystals that were too anharmonic for this method or had imaginary modes came out at 0.3 to 4 times the measured value."}, "notes": ["An element's sites are numbered in the order in which the structure lists them.", "Wavevectors q are in the reciprocal axes of the conventional cell.", "The remaining notes are on the crystal's structure and ground state.", "The gap in r²SCAN+rVV10 is typically 20 to 30% too narrow, by our tests."], "caution": "Some of these results are doubtful; see the notes after them.", "values": {"conductivity_W_per_m_K": null}, "structure": {"cell": {"a": 11.662, "b": 6.667, "c": 9.852}, "sites": [["K", "4c", 0.1107, 0.25, 0.1674], ["Ba", "4c", 0.1449, 0.25, 0.6133], ["P", "4c", 0.3188, 0.25, 0.8973], ["S", "4c", 0.4155, 0.25, 0.0719], ["S", "4c", 0.4157, 0.25, 0.7238], ["S", "8d", 0.2168, 0.002, 0.8927]], "relaxed_in": "r²SCAN+rVV10", "starting_structure": "a measured one from the Crystallography Open Database"}, "ground_state": {"method": "r²SCAN+rVV10", "program": "dft", "energy_above_hull_meV_per_atom": 0, "magnetic_order": "none"}, "notes_on_the_results": {"notes": ["The conductivity isn't settled, since at 600 K the calculated widths of its phonons are on average 22.8% of their frequencies, counting none as over 100%, and we trust this perturbation theory only up to 8%. Without four-phonon scattering, whose calculated rates are unsure once they are so high, the mean width would be 10.4%. The fitted force constants give no imaginary phonon.", "The solution itself came to 0.37 W/(m K), as a mean over directions. That and the figures below may be far off, and count as no values. In our tests, crystals that were too anharmonic mostly came out at 0.4 to 0.9 times their measured conductivities, but CuI at 4 times. The force constants were fitted to the forces in 50 randomly displaced supercells, with Born charges found by perturbation theory with r²SCAN.", "By direction, the solution came to 0.32 W/(m K) along a, 0.41 along b and 0.37 along c.", "The heat capacity is 1.46 MJ/(m³ K). In displacements as large as classical thermal motion's, the cubic forces are 27% of the harmonic ones. The strongest bonds set that figure, which says little of a loosely held atom. Over all the modes, most of which carry little heat, the phonons' widths are on average 22.8% of their frequencies, and would be 10.4% without four-phonon scattering. Four-phonon collisions make 28% of the scattering of those that carry the heat.", "Half of the heat is carried by phonons below 25 cm⁻¹, and nine tenths below 99, in a spectrum that reaches 589 and whose widest gap runs from 296 to 420. Half is carried by free paths of over 5.8 nm, in modes that hold 0.42% of the heat capacity. Half is carried by phonons that are faster than 1.9 km/s, and half by those that live longer than 2.3 ps. These medians follow whichever modes still carry the heat, so more scattering can raise them.", "By frequency, in steps of 50 cm⁻¹ from zero, the shares of the heat are 82, 8, 3, 1, 1 and 3%, with 2% above 300. By branch, counted from the lowest at each wavevector, the first 6 carry 32, 21, 24, 2, 2 and 0%, and the other 78 together 18%.", "These are the 8 modes with the largest shares of the heat on this mesh of 225 wavevectors, each with its number of equivalent wavevectors, its frequency, speed and lifetime, and their joint share: branch 3 at q = (0, 0, 1/5), ×2, 24 cm⁻¹, 3.5 km/s, 7.4 ps, 6.2%; branch 1 at q = (1/5, 0, 0), ×2, 9 cm⁻¹, 1.5 km/s, 33 ps, 4.3%; branch 3 at q = (1/5, 1/9, 0), ×4, 26 cm⁻¹, 3.6 km/s, 2.9 ps, 3.6%; branch 3 at q = (0, 1/9, 0), ×2, 24 cm⁻¹, 4.1 km/s, 4.1 ps, 3.6%; branch 1 at q = (0, 0, 1/5), ×2, 14 cm⁻¹, 2.0 km/s, 10 ps, 2.9%; branch 2 at q = (1/5, 1/9, 1/5), ×8, 25 cm⁻¹, 2.2 km/s, 2.8 ps, 2.5%; branch 3 at q = (0, 1/9, 1/5), ×4, 33 cm⁻¹, 3.5 km/s, 1.7 ps, 2.3%; branch 2 at q = (0, 1/9, 1/5), ×4, 20 cm⁻¹, 2.2 km/s, 4.4 ps, 2.2%. The modes nearest Γ also stand for the longer waves that the mesh misses, so their shares, and those of the lowest frequencies, depend on the mesh. The four-phonon rates are sampled at random, so the lifetime and share of a mode that is scattered mostly that way can be far off.", "It would be 28% higher without four-phonon scattering, the same with one isotope of each element, and the same by relaxation times, which treat every collision as resisting the flow. Tunnelling between modes gives 59% of it, or 0.22 W/(m K), which is left out of the shares of the heat above. Our own correction for the longest sound waves, which phono3py's mesh samples poorly, gives 8% of the conductivity. In grains of 100 nm, whose walls scatter every phonon, it is 0.35 W/(m K), or 95% as much. That includes 0.22 W/(m K) of tunnelling, which was calculated again with the walls' scattering added to the modes' widths. Of the heat in those grains, tunnelling aside, half is carried below 26 cm⁻¹ and nine tenths below 115, and the lowest three branches carry 75%. With tunnelling, the conductivity within such a grain is 0.31 W/(m K) along a, 0.40 along b and 0.35 along c. Tunnelling isn't calculated again for the mean values without four-phonon scattering and with one isotope of each element, but is held at 0.22 W/(m K).", "By the fitted force constants, the lowest optical mode at Γ is 36 cm⁻¹, moving the atoms mostly along b, with 49% of its kinetic energy on Ba, 33% on S (18% on S3 and 10% on S2) and 11% on K; and the lowest mode of the waves that double the cell, at q = (1/2, 0, 0), is 22 cm⁻¹, moving the atoms mostly along b, with 42% of its kinetic energy on Ba, 37% on S (18% on S3 and 11% on S2) and 12% on K. Under 40 cm⁻¹ the fit can be off by tens of cm⁻¹, and can hide a weak instability. A mode can be low because its atoms are heavy, so these shares needn't show which atom is held most loosely.", "At 600 K its phonons are strongly damped. Heat then also shifts their frequencies, which is left out, and can change the value by a third or more.", "A separate calculation of its harmonic spectrum, by frozen waves, found no imaginary mode at its own wavevectors."]}, "run_times": {"this_property": ["Drawing of randomly displaced supercells: 2 s on 4 vCPUs (AMD EPYC).", "r²SCAN+rVV10 single point, 54 runs: from 11 s (112 atoms, 3 k-points) to 76 s (140 atoms, 4 k-points) on 16 vCPUs, summing to 22 min.", "r²SCAN DFPT permittivity and Born charges with their ground state (28 atoms, 24 k-points, further k-points of its own for the field's response): 76 s on 16 vCPUs (AMD EPYC).", "phono3py and FourPhonon, phonon Boltzmann transport with three-phonon scattering and randomly sampled four-phonon processes, after a fit of force constants to given forces (28 atoms, 225 three-phonon q-points): 5.0 min on 16 vCPUs (AMD EPYC).", "Together these used 7.5 vCPU-hours."]}}